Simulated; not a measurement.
{"formula": "Tl2BiP2S7", "space_group": "C2/c", "property": "orbital make-up of the electronic states", "method": {"name": "r²SCAN+rVV10, with Löwdin's projections of the states", "program": "our DFT code", "known_error": "In our tests on 61 crystals, our DFT code and VASP agreed within 0.05 eV on a centre and 1 point on a share nine times in ten, but another choice of orbitals often changes a share by 10 to 60% of itself, and typically moves a centre by 0.1 eV, or by 0.3 for an early metal's d and 0.7 for a metal's p."}, "notes": ["Our DFT code projects the states on free atoms' orbitals, made orthogonal by Löwdin's method, and our own script averages over energy, so counts and shares are approximate.", "A shell's centre is the mean energy of the middle 80% of its filled states, over all its element's atoms, and its marks are the means around their 10% and 90% points. Its count includes its share of the bonds, so a formally empty shell has one too.", "Energies are from the valence-band top, and states are counted down to −17 eV. A shell may have gaps between its marks, so its centre is a mean and needn't be a level. Weight in a distant band can pull a mark far out, and the centre too.", "The shares of the highest filled and the lowest empty state are means over any states that are degenerate with them. Those within 0.3 eV can differ, since a flatter band nearby can outweigh that state.", "The rest of the states lies in shells that aren't named, such as most elements' outer s, or in no orbital, as between the atoms.", "These states are calculated without spin–orbit coupling, which would split Bi 6p and Tl 6p.", "The remaining notes are on the crystal's structure and ground state.", "Without spin–orbit coupling, the gap in r²SCAN+rVV10 of a compound of Pb, Bi or Po can be far wider than the real one, as it is in PbTe and Bi₂Te₃.", "With spin–orbit coupling a gap in r²SCAN+rVV10 is usually too narrow, so it needn't be nearer the real one than the gap without."], "caution": "The crystal's structure or ground state is in some doubt; see the notes after the results.", "structure": {"cell": {"a": 23.042, "b": 6.69, "c": 18.422, "beta": 121.01}, "sites": [["Tl", "8f", 0.0095, 0.0288, 0.3831], ["Tl", "8f", 0.1799, 0.4966, 0.5258], ["Bi", "8f", 0.1616, 0.4525, 0.7452], ["P", "8f", 0.049, 0.4773, 0.811], ["P", "8f", 0.163, 0.0065, 0.1351], ["S", "8f", 0.0256, 0.48, 0.9006], ["S", "8f", 0.098, 0.2237, 0.8095], ["S", "8f", 0.0986, 0.2301, 0.5842], ["S", "8f", 0.1013, 0.2804, 0.308], ["S", "8f", 0.1051, 0.257, 0.1005], ["S", "8f", 0.218, 0.032, 0.765], ["S", "8f", 0.2288, 0.0124, 0.0911]], "relaxed_in": "r²SCAN+rVV10", "starting_structure": "a measured one from the Crystallography Open Database"}, "values": {"filled_shells": {"Tl 6s": {"electrons_per_atom": 2.0, "centre_eV": -3.73, "lower_mark_eV": -5.4, "upper_mark_eV": -0.8}, "Tl 6p": {"electrons_per_atom": 0.9, "centre_eV": null, "lower_mark_eV": null, "upper_mark_eV": -0.8}, "Bi 6s": {"electrons_per_atom": 2.0, "centre_eV": -9.77, "lower_mark_eV": -12.7, "upper_mark_eV": -2.9}, "Bi 6p": {"electrons_per_atom": 2.1, "centre_eV": null, "lower_mark_eV": null, "upper_mark_eV": -1.8}, "P 3p": {"electrons_per_atom": 2.9, "centre_eV": null, "lower_mark_eV": null, "upper_mark_eV": -3.3}, "S 3p": {"electrons_per_atom": 4.5, "centre_eV": -2.26, "lower_mark_eV": -6.0, "upper_mark_eV": -0.4}}, "shares_within_0.3_eV_of_the_valence_band_top_percent": {"S 3p": 90, "Tl 6s": 3, "Bi 6s": 2, "P 3p": 1, "Tl 6p": 1, "the rest": 3}, "shares_within_0.3_eV_of_the_conduction_band_bottom_percent": {"Bi 6p": 39, "S 3p": 26, "Tl 6p": 12, "P 3p": 6, "Tl 6s": 1, "the rest": 16}, "shares_of_the_highest_filled_state_percent": {"S 3p": 86, "Tl 6s": 5, "P 3p": 2, "Tl 6p": 1, "Bi 6s": 1, "the rest": 4}, "shares_of_the_lowest_empty_state_percent": {"Bi 6p": 35, "S 3p": 25, "Tl 6p": 17, "P 3p": 4, "Tl 6s": 1, "the rest": 18}}, "ground_state": {"method": "r²SCAN+rVV10", "program": "our DFT code", "energy_above_hull_meV_per_atom": 0, "magnetic_order": "none"}, "notes_on_the_results": {"notes": ["Part of Tl 6p lies far down, among the s bands, which pull its lower mark down to −13.8 eV, and can pull its centre too, which comes out at −3.93 eV, so neither is given as a value.", "Part of Bi 6p lies far down, among the s bands, which pull its lower mark down to −11.1 eV, and can pull its centre too, which comes out at −3.95 eV, so neither is given as a value.", "Part of P 3p lies far down, among the s bands, which pull its lower mark down to −13.0 eV, and can pull its centre too, which comes out at −7.37 eV, so neither is given as a value.", "The remaining notes are on the crystal's structure and ground state.", "The ground state's band edges weren't searched for again with spin–orbit coupling, so its gap with that may be too wide."]}, "run_times": {"this_property": ["Our DFT code, r²SCAN+rVV10 single point with density of states (48 atoms, 4×4×4 k-mesh, 9×9×9 k-mesh for the density of states): 13 min on 16 vCPUs (AMD EPYC)."]}}